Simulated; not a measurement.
{"step": "N2* → 2 N*", "covered_by": "NH*, 6 in the cell, or 5.9 a nm²", "face": "Ru(0001)", "about": "Part of a network of reactions for the thermal atomic layer deposition of Ru on itself. The slab was cut from the crystal at rev-vdW-DF2's lattice (a = 2.711, c = 4.276 Å), and is 6.4 Å thick, with its lowest 50% of atoms held. In rev-vdW-DF2's tests of this slab with Cl, CO and an adatom, a finer k-mesh than the energies' moved an energy of adsorption by up to 0.01 eV (0.5%), a wider cell (where the site was the same) by 0.01 eV (0.6%), and more held layers by 0.07 eV (3.3%), where the percentages are of those energies' mean size.", "method": "Plane-wave PAW DFT in our DFT code. rev-vdW-DF2 made the structures and vibrations, from starts that learned potentials proposed, and r²SCAN+rVV10, optB88-vdW and RPBE are single points on those structures. optB88-vdW is close kin to rev-vdW-DF2, so their agreement shows little. RPBE has no dispersion, so it binds large fragments too weakly, to the slab and to each other. A star marks what is adsorbed. Energies are electronic, with no zero-point energy unless they say so. PET-MAD ran with D3 dispersion. The slab is Ru64, with its lowest 32 atoms held, in a cell of 1.02 nm² by 22.5 Å, with a dipole correction. Its k-mesh is 2×2 shifted for structures and 3×3 shifted for energies, which are extrapolated from a Gaussian smearing of 0.2 eV. Each energy had a search for lower electronic states. rev-vdW-DF2's also tested for a magnet, and the other methods have spin only where it found one. In a bond or a structure the slab's atoms are marked (s) and the layer's (l), and z is from the slab's highest atom under the layer alone. Atoms count as bonded within 1.22 times the sum of their covalent radii plus 0.1 Å, and hollows of different stacking aren't told apart. Wavenumbers are with the slab held still, so by the reduced mass the stretch of a bond to one of its atoms is too low, by up to about half where that atom is much the lighter. The layer is held still too, so the stretch of a heavy atom's bond to one of its light atoms can be several times too low. The layer's copies are spectators, and whatever the equation names is added to them. Every structure has that same count, which stay whole on the slab but are arranged anew, and its energy is taken against the layer alone, as its own search arranged it, which needn't be the lowest way. What is added can squeeze the spectators into the rest of a small cell, which can cost more than on a wide face at this coverage. Only a metal atom that is added, bare or in a complex, may bond to spectators, and not if one of its ligands is their like. Any other bond to one counts as another species, and so as another step. Whether such a layer would form, or last at a process's temperature, isn't tested here. Each reactant and product is at its lowest found, in a cell of its own with the whole layer.", "the_layer_alone_in_rev-vdW-DF2": {"copies_by_their_bonds": {"N to 3 Ru": 6}}, "search": "The learned potential PET-MAD began 18 scans and 40 guesses with the bonds half made, tried tops in 64 further arrangements of the spectators, and refined the lowest. DFT tried 3 of its lowest paths, and a lower one may exist. Moves between sites, of the spectators too, are taken to be faster than the step.", "known_errors": ["Against 15 barriers of small molecules on Ru, Rh, Ir and NiAl, derived from measurements (three are those of functionals that match molecular beams, one of them RPBE), the mean absolute error was 0.41 eV (46% of the mean size) in rev-vdW-DF2, 0.50 (55%) in r²SCAN+rVV10, 0.35 (39%) in optB88-vdW and 0.16 (18%) in RPBE. On average rev-vdW-DF2 put the 7 from the gas 0.56 eV (77%) too low, the 5 splittings on the surface 0.29 eV (31%) too low and the 3 recombinations 0.28 eV (22%) too high. In rev-vdW-DF2, 29 differences between them of over 0.2 eV (0.87 on average) were 58% off, and 86% had the right sign. So rev-vdW-DF2 missed our pass mark (0.2 eV and 25%, with differences under 50% off and 85% right in sign). RPBE met it. Trends between faces are barely tested. No measured case had a halogen, a precursor or a large ligand, or was on Mo or a silicide.", "That check is of clean faces. Among spectators only two values were checked, water's binding among O on Ru and CO's barrier to burning among O on Rh (with 0.44 of a layer, against the measured 0.5), and the mean absolute error was 0.18 eV (20% of the mean size) in rev-vdW-DF2, 0.33 (37%) in r²SCAN+rVV10, 0.18 (21%) in optB88-vdW and 0.27 (30%) in RPBE. These are too few for a pass.", "A lower arrangement may exist. A fragment that is no step's reactant has seldom had such a start.", "Of 161 random states and tops on covered faces, a search twice as long from another seed found one lower by over 0.1 eV for 29 (18%), by 1.12 eV at most, and only a higher one for 25. It found one for 1 of the 2 that had none.", "In 14 random cases with no spin in the narrower cells, VASP's r²SCAN+rVV10 gave the saddles' heights over their two ends within 0.008 eV of this program's on average (1.0% of their mean size), and 0.04 eV at worst."], "outcome": "The top is a saddle that was converged on DFT's forces, with a negative curvature along its mode. DFT relaxations from its two sides gave the structures before and after it. Those could stop at 0.05 eV/Å, so either may be a shelf and no true minimum.", "top_above_the_reactants_eV": {"covered": {"rev-vdW-DF2": 1.95, "r²SCAN+rVV10": 2.1, "optB88-vdW": 2.06, "RPBE": 2.24, "range": "0.29 eV, 14% of their mean size (0.15 eV without RPBE)"}, "clean": {"rev-vdW-DF2": 1.43, "r²SCAN+rVV10": 1.45, "optB88-vdW": 1.55, "RPBE": 1.83}}, "top_above_the_free_molecule_eV": {"covered": {"rev-vdW-DF2": 1.11, "r²SCAN+rVV10": 1.16, "optB88-vdW": 1.23, "RPBE": 1.97, "range": "0.86 eV, 63% of their mean size (0.12 eV without RPBE)", "signs": "agree"}, "clean": {"rev-vdW-DF2": 0.69, "r²SCAN+rVV10": 0.61, "optB88-vdW": 0.82, "RPBE": 1.52}}, "top_above_the_products_eV": {"covered": {"rev-vdW-DF2": 2.68, "r²SCAN+rVV10": 2.73, "optB88-vdW": 2.62, "RPBE": 2.66, "range": "0.11 eV, 4% of their mean size (0.11 eV without RPBE)"}, "clean": {"rev-vdW-DF2": 3.12, "r²SCAN+rVV10": 3.36, "optB88-vdW": 3.12, "RPBE": 3.02}}, "reaction_energy_eV": {"covered": {"rev-vdW-DF2": -0.73, "r²SCAN+rVV10": -0.63, "optB88-vdW": -0.56, "RPBE": -0.42, "range": "0.31 eV, 53% of their mean size (0.17 eV without RPBE)", "signs": "agree"}, "clean": {"rev-vdW-DF2": -1.69, "r²SCAN+rVV10": -1.9, "optB88-vdW": -1.57, "RPBE": -1.19}}, "rise_of_the_top_from_the_clean_face_eV": {"rev-vdW-DF2": 0.42, "r²SCAN+rVV10": 0.55, "optB88-vdW": 0.41, "RPBE": 0.45, "range": "0.14 eV, 31% of their mean size (0.14 eV without RPBE)", "signs": "agree"}, "rates": {"about": "By transition-state theory, at kT/h over the highest in free energy of the top and the two sides, with no tunnelling, diffusion or count of equivalent paths. Where two fragments meet, a constant is per site, and is to be multiplied by both coverages. The adsorbate's atoms vibrate harmonically on a rigid slab, with imaginary modes and those under 50 cm⁻¹ raised to that, which understates the entropy of what is loosely bound. They leave out the layer's own vibrations and the entropy of its arrangements.", "°C": [200, 300, 400], "forward": {"rev-vdW-DF2_zero_point_change_to_the_top_eV": -0.08, "rev-vdW-DF2_prefactor_over_the_top_at_300_°C_per_s": "8.8e+11", "log10_rate_constant_per_s": {"rev-vdW-DF2": [-8.0, -4.5, -2.1], "r²SCAN+rVV10": [-9.6, -5.9, -3.2], "optB88-vdW": [-9.2, -5.5, -2.9], "RPBE": [-11.1, -7.1, -4.2], "range": [3.1, 2.6, 2.1], "range_without_RPBE": [1.6, 1.4, 1.1]}}, "backward": {"rev-vdW-DF2_zero_point_change_to_the_top_eV": -0.06, "rev-vdW-DF2_prefactor_over_the_top_at_300_°C_per_s": "1.9e+13", "log10_rate_constant_per_s": {"rev-vdW-DF2": [-14.8, -9.8, -6.3], "r²SCAN+rVV10": [-15.2, -10.2, -6.6], "optB88-vdW": [-14.0, -9.2, -5.8], "RPBE": [-14.5, -9.6, -6.2], "range": [1.2, 1.0, 0.8], "range_without_RPBE": [1.2, 1.0, 0.8]}}, "from_the_gas": {"about": "Of an ideal gas that is trapped at every collision, and then either leaves or takes this step, on 15 sites a nm². It assumes a free way to where the path begins, which may be a ready hole in the layer, so the real chance may be orders of magnitude lower.", "collisions_per_site_and_s_at_10_Pa": [15000.0, 14000.0, 13000.0], "log10_chance_per_collision_if_the_way_in_is_free": {"rev-vdW-DF2": [-15.2, -13.1, -11.6], "r²SCAN+rVV10": [-15.8, -13.6, -12.0], "optB88-vdW": [-16.5, -14.2, -12.5], "RPBE": [-24.4, -20.7, -18.1], "range": [9.2, 7.6, 6.5], "range_without_RPBE": [1.3, 1.1, 0.9]}}}, "in_rev-vdW-DF2": {"apart": {"N2*": "N to 1 Ru", "N*": "N to 3 Ru"}, "along_the_path": {"before": {"eV_against_the_top_on_the_structures_mesh": -0.99, "parting_N1–N2_Å": 1.22, "bonded": "N to 2 Ru (×2)"}, "top": {"eV_against_the_top_on_the_structures_mesh": 0.0, "parting_N1–N2_Å": 1.73, "bonded": "N to 2 Ru; N to 3 Ru"}, "after": {"eV_against_the_top_on_the_structures_mesh": -2.09, "parting_N1–N2_Å": 2.75, "bonded": "N to 3 Ru (×2)"}}, "at_the_top": {"bonds_to_the_slab_Å": {"N1–Ru(s)": [1.96, 1.96], "N2–Ru(s)": [1.93, 2.04, 2.16]}, "own_bonds_Å": {"N1–N2": 1.73}, "bader_charge_e": -1.26, "bader_charges_e": {"N1": -0.57, "N2": -0.69}, "work_function_eV": {"the_layer_alone": 3.56, "with_it": 3.83}, "wavenumbers_cm-1": "601i 230 345 395 519 567", "to_the_nearest_spectators_Å": ["N2–N(l) 2.98", "N1–N(l) 3.52", "N1–N(l) 3.63"], "structure_Å": "N1 0.00 0.00 1.38; N2 0.78 1.53 1.14; Ru(s) 0.68 -1.20 -0.02; Ru(s) -0.75 1.03 -0.12; Ru(s) 0.71 3.37 0.01; Ru(s) 2.12 0.98 -0.13; N(l) -0.73 4.10 1.20; N(l) -3.47 -0.54 1.18; N(l) -2.07 -2.98 1.18"}}, "run_times": ["a search for a fragment's layers with the learned potential PET-MAD (104 atoms): 1,012 s on 16 vCPUs (AMD EPYC).", "anneals by molecular dynamics, and relaxations with a learned potential, and not DFT (76 atoms): 72 s on one shared H100.", "relaxations with a learned potential, and not DFT (76 atoms): 1 s on one shared H100.", "rev-vdW-DF2 relaxation of a slab in our DFT code, 5 runs (76 atoms): 35 to 75 s each on 16 vCPUs (AMD EPYC).", "rev-vdW-DF2 single point on a slab in our DFT code, with a search for lower electronic states, 3 runs (76 to 78 atoms): 16 to 322 s each on 16 vCPUs (AMD EPYC).", "a search for a fragment's poses with the learned potential PET-MAD (66 atoms): 91 s on 16 vCPUs (AMD EPYC).", "a search for a step's saddles with the learned potential PET-MAD, 2 runs (66 to 78 atoms): 223 to 369 s each on 16 vCPUs (AMD EPYC).", "a search for a fragment's poses among spectators with the learned potential PET-MAD (78 atoms): 115 s on 16 vCPUs (AMD EPYC).", "rev-vdW-DF2 search for a saddle and its ends in our DFT code, with the learned potential PET-MAD choosing the steps (78 atoms): 556 s on 16 vCPUs (AMD EPYC).", "r²SCAN+rVV10 single point on a slab in our DFT code, with a search for lower electronic states, 2 runs (76 to 78 atoms): 106 to 134 s each on 16 vCPUs (AMD EPYC).", "optB88-vdW single point on a slab in our DFT code, with a search for lower electronic states, 2 runs (76 to 78 atoms): 40 to 42 s each on 16 vCPUs (AMD EPYC).", "RPBE single point on a slab in our DFT code, with a search for lower electronic states, 2 runs (76 to 78 atoms): 30 to 32 s each on 16 vCPUs (AMD EPYC).", "rev-vdW-DF2 force constants of an adsorbate by finite differences in our DFT code (78 atoms): 153 s on 16 vCPUs (AMD EPYC)."]}